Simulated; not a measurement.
{"formula": "SrRu2Si2", "space_group": "I4/mmm", "property": "optical response and colour of a metal", "method": {"name": "r²SCAN", "program": "dft", "known_error": "In our tests on 21 metals, its reflectance near 633 nm missed the measured one by 4 percentage points in the median, but by 19 to 28 in copper, TiN and AuAl₂, and in an earlier test by 38 in VN."}, "notes": ["The spectrum is that of independent particles, without local fields or spin–orbit coupling. The free electrons' damping isn't calculated, but taken as 0.1 eV. The transitions between bands are smeared by 0.1 eV, and their lifetimes, which would smooth peaks and dips, are left out.", "A reflectance is a flat surface's at normal incidence, and the colour is that of its mirror reflection in daylight. They and ε are means over polarisations. The film is free-standing and has that mean ε, and the sunlight is AM1.5G. The sphere is far smaller than the wavelength, and a value for a range is a mean over photon energy.", "The lowest plasmon is taken as the first energy at which ε₁ rises through zero with an ε₂ under 2, or under 5 if that zero is sharp. The strongest peak of energy loss can lie far higher. Over 8 eV ε₁ often grazes zero, so the plasmon can be many eV wide, and another zero could have counted. Its energy hasn't been tested against measurement."], "values": {"unscreened_plasma_energy_of_free_electrons_eV": 2.95, "least_unscreened_plasma_energy_over_polarisations_eV": 2.58, "polarisation_of_plasmon_and_onset": "across c", "lowest_plasmon_eV": 16.93, "interband_onset_eV": null, "reflectance_percent": {"450 nm": 39, "550 nm": 39, "633 nm": 41, "650 nm": 43}, "permittivity_at_633_nm": {"ε1": 2.2, "ε2": 12}, "interband_ε2": {"0.5 eV": 12, "0.75 eV": 40, "1 eV": 37, "1.25 eV": 19, "1.5 eV": 13, "2 eV": 12, "3 eV": 9.9, "5 eV": 8.0}, "colour_CIELAB": {"L*": 69, "a*": -1, "b*": 1, "C*": 1}, "sunlight_absorbed_by_an_opaque_piece_percent": 52, "daylight_through_a_10_nm_film_percent": 37, "width_of_hyperbolic_range_eV": 0.0, "absorption_of_a_small_sphere_in_water_um2_per_um3": {"400 to 700 nm": 18, "700 to 1350 nm": 7.6}, "mean_interband_ε2_from_800_to_2500_nm": 26}, "structure": {"cell": {"a": 4.245, "c": 10.181}, "sites": [["Sr", "2a", 0, 0, 0], ["Ru", "4d", 0, 0.5, 0.25], ["Si", "4e", 0, 0, 0.3514]], "relaxed_in": "r²SCAN", "starting_structure": "a calculated one, made by putting other elements into a structure from the Materials Project or the Crystallography Open Database and relaxing it with the learned potential PET-OMat"}, "ground_state": {"method": "r²SCAN", "program": "dft", "energy_above_hull_meV_per_atom": 23, "magnetic_order": "none"}, "notes_on_the_results": {"notes": ["The free electrons' plasma energy is 2.95 eV (3.1 across c and 2.6 along c). The plasmon is given for light polarised across c, where the crystal conducts best. That polarisation's ε₁ first rises through zero at 0.50 eV, but with an ε₂ of 18 that is too damped to count as a plasmon. The lowest zero that is sharp, or has little loss, is the plasmon at 16.93 eV.", "Up to 8 eV, the mean ε₂ of the transitions between bands has local peaks of 47 at 0.9 eV and 8.6 at 4.8 eV. For light polarised across c, the ε₂ of the transitions between bands is already over 1 at 0.3 eV, the lowest energy that is looked at, so no onset is given. A clear window, in which it stays under 1 just above the plasmon, is looked for only where the plasmon lies under 5 eV.", "At 633 nm, by axis, ε is 2.6 + 15i across c and 1.4 + 6.8i along c. Depending on the polarisation, it reflects 46% across c and 32% along c, a contrast of 14 points.", "Between 0.5 and 5 eV, a small sphere of it in water absorbs with its most prominent peak at 4.20 eV, where its cross-section for each volume is 40 μm² per μm³ and ε is 0.17 + 7.6i for the polarisation that absorbs most. By 5 eV that cross-section has risen further, to 50. The sphere's plasmon needs ε₁ near −3.5 and a small ε₂.", "From 5.75 eV to 6.65 eV, ε₁ is negative for one polarisation and positive for another, and that is the widest of several such stretches. But to count as hyperbolic it has to be larger in size than ε₂ in both, and no such range is 0.05 eV wide. Within that stretch it comes nearest at 6.12 eV, where ε is 1.1 + 4.7i across c and −1.6 + 5.7i along c.", "The remaining notes are on the crystal's structure and ground state.", "The crystal lies 23 meV per atom above another structure of this formula, one from Alexandria in space group Fddd."]}, "run_times": {"this_property": ["r²SCAN single point with independent-particle optics (5 atoms, 600 k-points, 69 bands, k·p interpolation between the k-points): 32 s on 4 vCPUs (Intel Xeon)."]}}